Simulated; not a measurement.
{"formula": "Rb4Ce3BiS8", "space_group": "R-3m", "property": "magnetic ground state among collinear orders", "method": {"name": "r²SCAN+rVV10", "program": "dft", "known_error": "On compounds of Ce, Yb and the actinides in our tests, it told rightly whether a magnet has a net moment or is an antiferromagnet in 29 of 41, and gave moments to 30 of 43 that have no magnetic order. Its competing phases and elements may have used any of our builds. Put on one zero, their energies agreed within 0.13 meV per atom in nine of ten, but about one magnetic run in fifty ended in another state."}, "notes": ["The moments are spins alone, and a site's is that within a sphere whose radius is about 0.4 of its atom's shortest bond.", "The values with spin–orbit coupling rest on a further run, with no atom moved and the spins started along c. All the others leave it out. A small change in Ce's spin doesn't show that the coupling matters little.", "r²SCAN leaves the 4f electron of trivalent Ce at the Fermi level, which can make an insulator a metal. A partly filled 4f shell has several states in r²SCAN, and a calculation can end in one that is up to 0.1 eV per atom above the lowest.", "The ground state's two gaps alone don't show whether spin–orbit coupling has inverted the bands.", "With spin–orbit coupling a gap in r²SCAN+rVV10 is usually too narrow, unless the bands are inverted, so it needn't be nearer the real one than the gap without.", "The moment on Ce is the spin alone, without the orbital moment, which opposes the spin and is usually larger."], "caution": "Some of these results are doubtful; see the notes after them.", "structure": {"cell": {"a": 8.436, "c": 22.819}, "sites": [["Rb", "3a", 0, 0, 0], ["Rb", "9e", 0.5, 0, 0], ["Ce", "9d", 0.5, 0, 0.5], ["Bi", "3b", 0, 0, 0.5], ["S", "6c", 0, 0, 0.2331], ["S", "18h", 0.1677, 0.8323, 0.0997]], "relaxed_in": "r²SCAN+rVV10", "starting_structure": "a calculated one from the Alexandria database"}, "values": {"magnetic_order": "ferrimagnetic", "kind_of_order_is_decided_in_this_method": false, "net_moment_μB_per_formula_unit": 1.0, "magnetisation_T": 0.025, "site_moments_μB": {"Ce": [1.0, -1.0]}, "with_spin_orbit": {"sizes_of_spin_moments_μB": {"Ce": 0.98}, "net_spin_moment_μB_per_formula_unit": 0.99}, "without_it_on_the_same_k_points": {"sizes_of_spin_moments_μB": {"Ce": 1.0}, "net_spin_moment_μB_per_formula_unit": 1.0}, "list_of_orders": [{"order": "spins opposed in 2/3 of the Ce–Ce pairs at 4.22 Å, 1/3 at 7.31 Å and 1/3 at 7.99 Å", "energy_meV_per_magnetic_atom": -79}, {"order": "the ground state's order (spins opposed in 2/3 of the Ce–Ce pairs at 4.22 Å, 2/3 at 7.31 Å and 2/3 at 7.99 Å)", "energy_meV_per_magnetic_atom": -79}, {"order": "parallel spins", "energy_meV_per_magnetic_atom": 0}, {"order": "spins opposed in none of the Ce–Ce pairs at 4.22 Å, none at 7.31 Å and all at 7.99 Å", "energy_meV_per_magnetic_atom": 0.0}]}, "ground_state": {"method": "r²SCAN+rVV10", "program": "dft", "energy_above_hull_meV_per_atom": 0}, "notes_on_the_results": {"notes": ["By their coarse meshes of k-points, the list's energies can be several meV off.", "The magnetic order is undecided, since the states that were compared may fill their orbitals differently. The values are for the one that ends lowest. Spins are opposed in 2/3 of the Ce–Ce pairs at 4.22 Å.", "No state is clearly lower than this one, of those found from five collinear starts. The list's distances and energies, per Ce, are from rougher runs with fewer k-points, on the structure relaxed from parallel spins. With the full k-points, and relaxed only where that promised a gain, this state lies 79 meV per Ce below parallel spins. Relaxing this order promised next to no gain, so its structure is the one to which the parallel start relaxed. The list leaves out the state without moments, which lies at +560.", "In our runs on such 4f spins, the parallel order and the best opposed one mostly lie within a few meV, so a difference this large probably comes from another filling of the 4f orbitals. So the order is in doubt.", "Beside the open 4f shell of trivalent Ce, the gap in r²SCAN+rVV10 usually opens at the 4f levels, and one of this size was typically a third of HSE06's in our tests."]}}